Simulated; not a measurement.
{"reaction": "YI2 → YI + I", "what": "Loss of I from yttrium diiodide as a radical, in the gas", "about": "Each species is calculated as one uncharged molecule in vacuum, in its lowest form found, whatever its form in a real solid, liquid or vapour. Molecules are chosen to fill series, and some have never been made.", "series": ["Loss of I from MI2 as a radical, in the gas", "Loss of X from YX2 as a radical, in the gas", "Loss of I from YIₙ as a radical, in the gas"], "method": {"program": "The DFT code, in Gaussian basis sets, with all electrons and scalar relativity (X2C).", "structures": "Shapes, conformers and spins were searched with the learned potential OrbMol-v2. The lowest few of each spin were then relaxed in PBE0-D3(BJ), which also gave the harmonic vibrations. That used x2c-TZVPPall on C and H, and the energies' basis on other atoms.", "energies": "Single points on those structures, each with a search for lower electronic states, in x2c-TZVPPall (quadruple zeta from K on) with added diffuse functions, and with no counterpoise correction. Open shells are unrestricted, and so is a singlet where that lowers it. Each species has the spin that is lowest in ωB97M-V, which is the main method. ωB97M(2) is a double hybrid. Its second-order term can fail badly for a partly filled d shell, above all in the first row.", "CCSD(T)": "On restricted Hartree–Fock orbitals, in x2c-TZVPPall, plus MP2's change on going to x2c-QZVPPall with added diffuse functions. Hf to Hg instead have cc-pwCVTZ-PP and cc-pwCVQZ-PP, with core potentials. The valence is correlated, with any shells just under it, and the rest is frozen. It isn't extrapolated to a complete basis.", "thermal_terms": "An ideal gas at 1 bar, of rigid rotors with PBE0-D3(BJ)'s unscaled harmonic vibrations. The entropy of modes under about 100 cm⁻¹ is damped by Grimme's formula. Only one conformer counts, so entropies and free energies of floppy molecules are rough. All the methods share these terms, and the spin–orbit shift.", "charges_and_bond_orders": "Intrinsic charges and spin populations come from the DFT code's own form of intrinsic atomic orbitals, and bond orders are Wiberg–Mayer indices in similar orbitals.", "spin_orbit_coupling": "Its shift is that of self-consistent two-component PBE0, in a triple-zeta basis with spin–orbit core potentials on heavy atoms. A light degenerate radical has its first-order lowering instead, and a free F, Cl or Br atom has its hydride's shift plus that lowering (an atom's from the DFT code's built-in PBE atom)."}, "check_against_measurements": "This reaction counts as unchecked, as the check had too few cases like it. On 30 measured transition metals' bond enthalpies (nearly all to F, Cl or methyl, and none of them to Zr or Hf), ωB97M-V is off by a mean of 18 kJ/mol (4.8%), and passes the marks that were set beforehand.", "check_of_the_search": "Of 139 random reactions that were searched again, with 2.5 times the effort and other random starts, 0 of 263 species and 2 of 32 saddles came out over 4 kJ/mol lower. The largest fall in a barrier was 41 kJ/mol (13%). The reaction enthalpies moved by a mean of 0.1 kJ/mol (0.04%). That leaves out 1 whose repeat hadn't ended.", "products_less_reactants": {"enthalpy_at_298_K_kJ_per_mol": {"ωB97M-V": 329.1, "PBE0-D3(BJ)": 358.0, "r²SCAN-D4": 357.8, "ωB97M(2)": 347.9, "CCSD(T)": 333.2}, "agreement": "The 5 values agree on its sign. They span 29 kJ/mol, or 9% of ωB97M-V's.", "its_parts_kJ_per_mol": {"ωB97M-V electronic energy": 361.9, "spin–orbit shift": -32.6, "PBE0-D3(BJ) zero-point energy": -1.4, "heating to 298 K": 1.1}, "PBE0-D3(BJ)_entropy_at_298_K_J_per_mol_K": 99, "ωB97M-V_Gibbs_energy_at_1_bar_kJ_per_mol": {"298 K": 300, "500 K": 278, "700 K": 257}, "D3(BJ)_dispersion's_part_of_PBE0's_value_kJ_per_mol": 5.9}, "the_broken_bond_in_PBE0-D3(BJ)": {"ligand": "I", "distances_Å": {"Y–I": 2.793}, "bond_order": 1.06, "relaxed_force_constant_N_per_m": 133, "ligand's_intrinsic_charge_e": -0.36, "ligand's_Bader_charge_e": -0.69, "electronic_energy_to_part_the_unrelaxed_fragments_kJ_per_mol": 389, "their_relaxation_afterwards_kJ_per_mol": {"the rest": 0, "the ligand": 0}}, "ceilings_on_the_rate": {"method": "A rough ceiling, as no path was searched: the equilibrium constant, times the rate at which the two products would rejoin if every collision of hard spheres 5 Å across did so, and at most kT/h. A barrier to rejoining, a change of spin or the need to line up makes the real rate lower, perhaps by powers of ten. It's the forward rate alone, in the high-pressure limit, so a small molecule at a reactor's pressure can be far slower, and a surface far faster. The rates aren't checked against measurements, and an error of 10 kJ/mol changes one 8-fold at 300 °C. The methods share their entropies, whose error can be tenfold too, and isn't in the spread.", "200 °C": {"log10_of_the_rate_per_s": {"ωB97M-V": -21.4, "PBE0-D3(BJ)": -24.6, "r²SCAN-D4": -24.6, "ωB97M(2)": -23.5, "CCSD(T)": -21.9}, "spread_across_methods_in_powers_of_ten": 3.2, "in_ωB97M-V": {"set_by": "the products' parting", "ΔH_kJ_per_mol": 329, "log10_of_the_prefactor_of_exp(−ΔH/RT)_per_s": 14.9}}, "300 °C": {"log10_of_the_rate_per_s": {"ωB97M-V": -15.1, "PBE0-D3(BJ)": -17.7, "r²SCAN-D4": -17.7, "ωB97M(2)": -16.8, "CCSD(T)": -15.5}, "spread_across_methods_in_powers_of_ten": 2.6, "in_ωB97M-V": {"set_by": "the products' parting", "ΔH_kJ_per_mol": 329, "log10_of_the_prefactor_of_exp(−ΔH/RT)_per_s": 14.9}}, "400 °C": {"log10_of_the_rate_per_s": {"ωB97M-V": -10.6, "PBE0-D3(BJ)": -12.9, "r²SCAN-D4": -12.9, "ωB97M(2)": -12.1, "CCSD(T)": -10.9}, "spread_across_methods_in_powers_of_ten": 2.2, "in_ωB97M-V": {"set_by": "the products' parting", "ΔH_kJ_per_mol": 329, "log10_of_the_prefactor_of_exp(−ΔH/RT)_per_s": 14.9}}}, "species": [{"species": "YI2", "name": "yttrium diiodide", "formula": "I2Y", "spin": "doublet", "⟨S²⟩_in_ωB97M-V": 0.751, "starts_relaxed": {"by the learned potential": 8, "by DFT, until clearly higher": 3}, "in_PBE0-D3(BJ)": {"bonds_to_the_centre": [{"ligand": "I", "count": 2, "distances_Å": {"Y–I": 2.793}, "bond_order": 1.06, "relaxed_force_constant_N_per_m": 133, "ligand's_intrinsic_charge_e": -0.36}], "angles_degrees": {"I–Y–I": [135]}, "centre's_charge_e": {"intrinsic": 0.72, "Bader": 1.38}, "centre's_intrinsic_spin_population": 1.01, "dipole_moment_D": 2.64, "highest_filled_level_eV": -5.14, "orbital_gap_eV": 2.53, "zero_point_energy_kJ_per_mol": 2.6, "entropy_at_298_K_J_per_mol_K": 345, "strongest_harmonic_infrared_bands_[cm⁻¹,km/mol]": [[170, 6], [239, 66]], "atoms_Å": "Y 0.000 0.000 0.000; I 2.711 0.350 0.571; I -1.872 1.377 -1.549"}}, {"species": "YI", "name": "yttrium monoiodide", "formula": "IY", "spin": "singlet", "spins_tried": ["singlet", "triplet"], "electronic_energies_of_other_low_spins_over_this_one_kJ_per_mol": {"triplet": {"ωB97M-V": 58.4, "PBE0-D3(BJ)": 28.2, "r²SCAN-D4": 18.8, "ωB97M(2)": 56.3}}, "starts_relaxed": {"by the learned potential": 18, "by DFT, until clearly higher": 2}, "in_PBE0-D3(BJ)": {"bonds_to_the_centre": [{"ligand": "I", "count": 1, "distances_Å": {"Y–I": 2.771}, "bond_order": 1.19, "relaxed_force_constant_N_per_m": 136, "ligand's_intrinsic_charge_e": -0.33}], "centre's_charge_e": {"intrinsic": 0.33, "Bader": 0.68}, "dipole_moment_D": 3.21, "highest_filled_level_eV": -4.81, "orbital_gap_eV": 2.76, "zero_point_energy_kJ_per_mol": 1.3, "entropy_at_298_K_J_per_mol_K": 263, "strongest_harmonic_infrared_bands_[cm⁻¹,km/mol]": [[210, 19]], "atoms_Å": "Y 0.000 0.000 0.000; I -2.311 0.641 1.388"}}, {"species": "I", "name": "iodine atom", "formula": "I", "smiles": "[I]", "spin": "doublet", "⟨S²⟩_in_ωB97M-V": 0.753}], "run_times": ["search over shapes, conformers and spins, with the learned potential OrbMol-v2, 2 runs (2 to 3 atoms): 10 to 11 s each on 4 vCPUs (AMD EPYC).", "PBE0-D3(BJ) relaxations and vibrations, in the DFT code, 3 runs (1 to 3 atoms): 6 to 840 s each on 4 vCPUs (AMD EPYC).", "single points in four functionals, with PBE0's charges and bond orders, in the DFT code, 4 runs (1 to 3 atoms): 7 to 248 s each on 4 vCPUs (AMD EPYC).", "PBE0 single points without and with spin–orbit coupling, in the DFT code, 3 runs (1 to 3 atoms): 4 to 58 s each on 4 vCPUs (AMD EPYC).", "CCSD(T) in a triple-zeta basis, and MP2 in a quadruple-zeta one, in the DFT code, 2 runs (2 to 3 atoms): 15 to 98 s each on 8 vCPUs (AMD EPYC).", "CCSD(T) in a triple-zeta basis, and MP2 in a quadruple-zeta one, in the DFT code (1 atoms): 5 s on 4 vCPUs (AMD EPYC).", "PBE0-D3(BJ) single points of the two unrelaxed fragments, in the DFT code (2 atoms): 42 s on 4 vCPUs (AMD EPYC)."]}